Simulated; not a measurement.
{"formula": "CaAu3Sn3", "space_group": "P2_1/m", "property": "Bader charges", "method": {"name": "r²SCAN, with Bader's analysis of the density", "program": "our DFT code", "known_error": "In our tests on over 100 crystals, our DFT code's and VASP's mean charges of an element differed by 0.01 e in the median, and by about 0.3 e at most, in perchlorates, where our DFT code's match a calculation with all the electrons."}, "notes": ["A Bader charge is not an oxidation state: in a salt it's usually smaller, and in an alloy it also counts how the atoms share the space.", "Our own script averages the atoms' charges, and gives any maximum of the density on a bond between two like atoms of a non-metal or metalloid to those atoms.", "Electrons between the atoms, as in an electride, count as an atom's unless the density has a maximum there.", "The values leave out spin–orbit coupling."], "values": {"mean_charges_e": {"Ca": 1.46, "Au": -0.86, "Sn": 0.37}, "mean_basin_volumes_Å3": {"Ca": 13.8, "Au": 25.5, "Sn": 25.3}}, "structure": {"cell": {"a": 8.637, "b": 4.687, "c": 9.241, "beta": 117.31}, "sites": [["Ca", "2e", 0.1692, 0.25, 0.3191], ["Au", "2e", 0.0108, 0.25, 0.6023], ["Au", "2e", 0.5826, 0.25, 0.4736], ["Au", "2e", 0.8903, 0.25, 0.9279], ["Sn", "2e", 0.2272, 0.25, 0.9483], ["Sn", "2e", 0.5291, 0.25, 0.751], ["Sn", "2e", 0.7474, 0.25, 0.2791]], "relaxed_in": "r²SCAN", "starting_structure": "a calculated one from the Alexandria database"}, "ground_state": {"method": "r²SCAN", "program": "our DFT code", "energy_above_hull_meV_per_atom": 75, "magnetic_order": "none"}, "run_times": {"this_property": ["Our DFT code, r²SCAN single point with Bader charges (14 atoms, 288 k-points): 37 s on 16 vCPUs (Intel Xeon)."]}}